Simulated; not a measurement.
{"formula": "ErCo2Si2", "space_group": "I4/mmm", "property": "surface energy and work function", "of": {"face": "(1 0 3)", "termination": "Co, with Si at 0.33 Å beneath it as cut"}, "method": {"name": "r²SCAN on a slab", "program": "our DFT code", "known_error": "In our r²SCAN tests, work functions were 0.2 eV too low on average and up to 0.7 (37 faces of 16 crystals), and five elements' mean surface energies within 21% of measurement; compounds' are untested."}, "notes": ["The slab has no spin, so any moment that Co would take up at the face is left out.", "The surface stress is rough: in our test on one face of a metal, it went from 0.8 to 1.9 N/m with the mesh and the thickness.", "The slab is bare and stoichiometric. A learned potential (PET-OMat) chose its cut and starting positions, from which r²SCAN relaxed it. A reconstruction may have been missed, and no other thickness was tried.", "The remaining notes are on the crystal's structure and ground state.", "Er is calculated as trivalent, with its 4f electrons held in the core, so their moment and levels are left out. Its PAW file is pslibrary's, regenerated with an added f projector that was set by agreement with VASP."], "structure": {"cell": {"a": 3.828, "c": 9.656}, "sites": [["Er", "2a", 0, 0, 0], ["Co", "4d", 0, 0.5, 0.25], ["Si", "4e", 0, 0, 0.3718]], "relaxed_in": "r²SCAN", "starting_structure": "a measured one from the Crystallography Open Database", "slab": {"atoms": 30, "thickness_A": 14.8, "surface_cell": {"a": 3.83, "b": 7.74, "gamma": 104.3}}}, "values": {"surface_energy_J_per_m2": 2.0, "work_function_eV": 4.22, "tensile_surface_stress_averaged_over_directions_N_per_m": -0.1, "outer_atoms_move_out_from_slab_middle_A": {"Co": -0.25}}, "ground_state": {"method": "r²SCAN", "program": "our DFT code", "energy_above_hull_meV_per_atom": 0, "magnetic_order_without_4f_moments": "none"}, "notes_on_the_results": {"notes": ["The cut breaks 20.9 Er–Co (3.08 Å), 13.9 Er–Si (2.98 Å), 7.0 Co–Co (2.71 Å), 7.0 Co–Si (2.25 Å) and 3.5 Si–Si (2.48 Å) bonds per nm², for the two new faces together."]}, "run_times": {"this_property": ["The learned potential PET-OMat, first guess at the structure, which DFT may not use (5 atoms): 9 s on 4 vCPUs (Intel Xeon).", "The learned potential PET-OMat, screening and relaxations of candidate slabs, 3 runs (at most 112 atoms): from 48 s (1 face) to 2.7 min (13 faces) on 16 vCPUs (AMD EPYC), summing to 4.3 min.", "Our DFT code, r²SCAN relaxation in a fixed cell, 3 runs (cell with vacuum, 5 steps): from 29 s (15 atoms, 100 k-points) to 3.9 min (30 atoms, 50 k-points) on 4 vCPUs, summing to 6.8 min.", "Our DFT code, r²SCAN relaxation in a fixed cell, 2 runs (cell with vacuum): 45 s (20 atoms, 100 k-points, 5 steps) and 1.7 min (40 atoms, 40 k-points, 6 steps) on 16 vCPUs (Intel Xeon).", "Our DFT code, r²SCAN single point, 7 runs: from 34 s (5 atoms, 3,150 k-points) to 3.0 min (30 atoms, 120 k-points, cell with vacuum) on 4 vCPUs (Intel Xeon), summing to 11 min.", "Our DFT code, r²SCAN single point, 3 runs: from 37 s (10 atoms, 1,710 k-points) to 97 s (20 atoms, 225 k-points, cell with vacuum) on 16 vCPUs (Intel Xeon), summing to 3.4 min.", "Together these used 4.0 vCPU-hours.", "These runs were for 5 cuts of its faces together."]}}